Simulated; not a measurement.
{"formula": "Ag2SnGeS4", "space_group": "Pmn2_1", "property": "point defect", "of": {"defect": "In on Sn's site"}, "method": {"name": "HSE06 supercell at one k-point, with the atoms held where r²SCAN left them after a search in PBEsol, and corrected for its size", "program": "VASP 6.6.1, with our DFT code for the band gap and the permittivities, our DFT code for the step to the valence-band top, and pydefect 0.10.1 for the correction", "known_error": "Twenty donors' levels were 0.13 eV from measured ones on average, but the eight deeper than 0.1 eV were 0.3 off and the worst 1.2. Any check of this hybrid's levels against measurement, here or in the notes, used r²SCAN's step from the supercell's highest filled level to the valence-band top. None was repeated with the hybrid's own step, which is used here. That step is calculated in our DFT code, and is taken to be the same in VASP."}, "notes": ["Charges from +1 to −1 were calculated, in a supercell of 64 atoms whose images lie 12.5 Å apart. There, at one mean-value k-point, away from Γ, VASP relaxed nine defect structures with PBEsol, and then, with r²SCAN, the best at each charge that the defect held. A relaxation stops, often at its first step in the second functional, once it is predicted to gain under 4 meV more in the first or 8 meV in the second, and that gain is counted. One that runs out of steps may have up to 50 meV left. The size correction (after Kumagai and Oba) uses a static permittivity of 10 to 25 by axis.", "Only the nearest neighbours are listed, so longer bonds may be left out.", "The remaining notes are on the crystal's structure and ground state.", "r²SCAN puts Cu's and Ag's filled d levels too high, so such a compound's gap is typically 0.6 to 1.1 eV too narrow, and can close."], "caution": "Some of these results are doubtful; see the notes after them.", "structure": {"cell": {"a": 9.177, "b": 6.549, "c": 6.229}, "sites": [["Ag", "4b", 0.2464, 0.2007, 0], ["Sn", "2a", 0, 0.7357, 0.0324], ["Ge", "2a", 0, 0.3385, 0.4964], ["S", "2a", 0, 0.347, 0.1324], ["S", "2a", 0, 0.663, 0.6123], ["S", "4b", 0.2037, 0.1863, 0.5945]], "relaxed_in": "r²SCAN", "starting_structure": "a calculated one from the Alexandria database"}, "values": {"host_band_gap_eV": 2.19, "stable_charges": [1, 0, -1], "transition_levels": [{"charges": "+1/0", "above_valence_band_eV": 0.77, "below_conduction_band_eV": 1.42}, {"charges": "0/-1", "above_valence_band_eV": 0.94, "below_conduction_band_eV": 1.25}]}, "ground_state": {"method": "r²SCAN", "program": "our DFT code", "energy_above_hull_meV_per_atom": 11, "magnetic_order": "none"}, "notes_on_the_results": {"notes": ["VASP then ran HSE06 on four of the defect's structures and on the perfect cell, with the atoms held. Those are the states that were stable in r²SCAN or might become so, and the hybrid hasn't tested any other charge. The valence-band top is the perfect cell's highest level, moved by HSE06's own step from its k-point to the true top, and the gap of 2.2 eV is HSE06's by our DFT code. These values leave out spin–orbit coupling, which narrows the ground state's gap by 0.02 eV. The step from the perfect cell's highest filled level to the valence-band top is 0.41 eV, by two HSE06 runs in our DFT code on r²SCAN's structures: the perfect supercell at its one k-point, and the crystal's own cell on a k-mesh. Having only one k-point shifts that level, usually downwards through the exact exchange, and counting the step from it cancels that error.", "As the Fermi level rises through the gap, the defect's charge goes from +1 to 0, then −1. (+1/0) lies 0.77 eV above the valence-band top and 1.42 eV below the conduction-band bottom. (0/−1) lies 0.94 eV above the valence-band top and 1.25 eV below the conduction-band bottom.", "Counting from the valence-band top, the study from r²SCAN's energies, in the same gap, has (+1/0) at 0.73 eV; (0/−1) at 0.94 eV.", "At a charge of −1, it has 4 S at 2.72 to 2.80 Å, where Sn had 4 S at 2.62 to 2.79 Å. At a charge of 0, with one unpaired electron and 43% of the atoms' spin on one In, it has 4 S at 2.57 to 2.70 Å, where Sn had 4 S at 2.62 to 2.79 Å, and lies 0.3 Å off the site. At a charge of +1, it has 4 S at 2.45 to 2.65 Å, where Sn had 4 S at 2.62 to 2.79 Å, and lies 0.6 Å off the site.", "The charge 0 is stable by only 0.08 eV, which is within this method's error, so it may not be stable at all."]}, "run_times": {"this_property": ["Our DFT code, r²SCAN single point (16 atoms, 24 k-points): 12 s on 4 vCPUs (AMD EPYC).", "Our DFT code, HSE06 single point with band energies (16 atoms, 24 k-points, bands at 9 k-points): 3.4 min on 16 vCPUs (AMD EPYC).", "Our DFT code, r²SCAN single point with band energies (16 atoms, 64 k-points, bands at 4 k-points): 21 s on 4 vCPUs (Intel Xeon).", "Our DFT code, r²SCAN DFPT Γ-point phonons, permittivity and Born charges with their ground state (16 atoms, 36 k-points, 567-point k-mesh for the density and further k-points of its own for the field's response): 5.6 min on 16 vCPUs (AMD EPYC).", "pydefect, finite-size charge corrections, 13 runs: 2 to 3 s each on 4 vCPUs (AMD EPYC), summing to 29 s.", "Our DFT code, HSE06 single point of the perfect supercell for the step to the valence-band top (64 atoms, 1 k-point): 39 s on 16 vCPUs (Intel Xeon).", "Our DFT code, HSE06 single point with band edges for the step to the valence-band top (16 atoms, 48 k-points): 47 s on 16 vCPUs (Intel Xeon).", "Its runs, timed or not, include those on the perfect crystal, and the semilocal search for the defect's structures."]}}